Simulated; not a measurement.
{"material": "amorphous Si₉₂Al₈ oxynitride with 74% N", "family": "silicate glasses and oxynitrides", "design": {"base": "Si", "second": "Al", "second_percent": 8, "third": null, "third_percent": 0, "fourth": null, "fourth_percent": 0, "nitrogen": 74}, "nominal_atomic_percent": {"Al": 3.29, "N": 43.56, "O": 15.3, "Si": 37.85}, "method": "One cell of this glass, which learned potentials quenched from the melt and DFT then relaxed. One cell's values scatter about the glass's. Springs kept the hot anions from pairing. So fast a quench leaves more disorder than a real glass has, and the composition may really crystallise or unmix. VASP then calculated the cells in r²SCAN+rVV10 at one k-point, without spin. A cell counts as relaxed if no force is over 0.15 eV/Å. A learned potential proposes how the ions follow a strain or a field, and directions in which it slides are pinned. That can leave one cell's modulus a fifth too high. The moduli are Voigt's averages, an upper bound. Neighbours are counted within 1.32 times the cation's usual distance to its three nearest anions, and their means are over the cations. The mean bond length averages each kind of bond's median. The formation energy is from the elements' crystals and molecules, whose runs had their own cutoff and k-meshes, with no correction. The electrons' responses are plain r²SCAN's. The spectrum is of independent electrons on a finer mesh, with the empty bands raised by HSE06's shift. Tauc's line is fitted where α is 30,000 to 200,000 per cm, and no gap is given where it ends well below the cells' lowest transitions. The index is at 633 nm, from ε∞ in a finite field, with that spectrum's dispersion.", "check_against_measurements": {"summary": "Against measurements on dense films and bulk glasses of oxides and oxynitrides, this method's mean error, and its root-mean-square error in a change, were: density 1% low and 5% (45 cases); Young's modulus 18% low and 21% (29 cases); index 1% high and 3% (34 cases); dielectric constant κ 3% low and 37% (76 cases); Tauc gap 13% low and 23% (31 cases, and 1 with no value). Over amorphous materials of all sorts, they were 1% high and 2% for 50 bond lengths, and 1% high and 13% for 53 coordination numbers. No formation energy or thermal conductivity was compared.", "properties": {"density": {"bar": "met", "least_change_taken_as_resolved": "12%"}, "Young's modulus": {"bar": "missed, with an error in a change of 21% (23% among films), against a bar of 11% and 64% for predicting no change", "least_change_taken_as_resolved": "26%"}, "refractive index": {"bar": "missed, with an error in a change of 4.1% among films, against a bar of 3.5% and 19% for predicting no change", "least_change_taken_as_resolved": "7%"}, "dielectric constant κ": {"bar": "missed, with an error in a change of 37% (45% among films), against a bar of 15% and 90% for predicting no change", "least_change_taken_as_resolved": "45%"}, "Tauc gap": {"bar": "missed, with an error in a change of 23%, against a bar of 9% and 39% for predicting no change", "least_change_taken_as_resolved": "26%"}, "mean bond length": {"bar": "missed, with an error in a change of 2.7% among films, against a bar of 2% and 22% for predicting no change", "least_change_taken_as_resolved": "4%"}, "mean coordination number": {"bar": "missed, with an error in a change of 13% (15% among films), against a bar of 10% and 69% for predicting no change", "least_change_taken_as_resolved": "17%"}}}, "atoms_in_the_cell": {"Al": 3, "N": 45, "O": 15, "Si": 39}, "density_g_per_cm3": 2.897, "youngs_modulus_gpa": 209.634, "mean_coordination": 4.0, "mean_bond_length_angstrom": 1.731, "formation_energy_ev_per_atom": -1.477, "static_dielectric_constant": 7.353, "refractive_index": 1.91, "tauc_gap_ev": 4.547, "bulk_modulus_gpa": 144.323, "shear_modulus_gpa": 83.326, "electronic_dielectric_constant": 3.557, "hse06_gap_between_levels_at_gamma_ev": 3.54, "failures": [], "structure_from_the_learned_potential": {"cubic_cell_side_angstrom": 10.56, "positions_angstrom": {"Al": [[3.549, 4.692, 7.921], [9.226, 2.983, 2.431], [9.006, 5.562, 3.474]], "N": [[9.097, 2.152, 7.839], [5.971, 7.671, 8.727], [5.666, 5.643, 3.155], [2.122, 5.742, 7.226], [10.029, 4.807, 6.448], [4.994, 9.847, 9.953], [9.73, 9.744, 8.648], [4.641, 10.473, 2.169], [5.299, 2.754, 2.304], [5.626, 6.773, 5.993], [4.101, 7.697, 2.86], [6.393, 2.781, 7.353], [7.5, 0.613, 6.034], [4.768, 1.319, 5.649], [3.132, 1.449, 0.797], [6.719, 0.905, 3.708], [3.159, 7.847, 8.568], [7.856, 4.236, 2.493], [7.543, 5.407, 7.635], [9.536, 5.162, 0.557], [1.652, 6.048, 10.374], [8.007, 5.9, 4.922], [4.292, 6.876, 0.365], [6.767, 0.923, 0.861], [5.47, 9.29, 4.601], [7.372, 0.756, 9.083], [0.999, 3.258, 0.682], [3.073, 7.603, 5.349], [2.308, 2.854, 2.801], [2.713, 3.612, 9.117], [9.441, 1.576, 3.666], [9.084, 2.353, 0.631], [6.575, 5.987, 0.597], [0.14, 0.56, 6.508], [2.581, 9.103, 0.478], [6.353, 8.304, 2.091], [6.135, 3.857, 4.816], [8.656, 6.891, 2.237], [9.948, 7.353, 9.205], [3.128, 1.063, 7.937], [0.938, 8.425, 6.78], [4.626, 9.421, 6.978], [10.3, 4.357, 9.051], [0.812, 0.332, 2.023], [5.27, 5.224, 8.603]], "O": [[8.819, 9.676, 2.675], [10.401, 4.317, 3.184], [2.537, 10.33, 5.493], [9.007, 7.502, 6.75], [1.73, 4.142, 4.987], [1.533, 8.268, 2.867], [2.125, 5.793, 3.169], [1.079, 3.125, 7.169], [4.05, 3.828, 6.52], [8.01, 9.042, 0.199], [3.555, 4.279, 0.959], [0.151, 9.72, 4.385], [0.737, 1.493, 9.105], [10.499, 8.767, 0.797], [7.099, 3.437, 9.805]], "Si": [[3.707, 2.865, 1.75], [1.295, 9.239, 1.578], [7.642, 1.98, 10.376], [6.303, 5.673, 4.788], [5.266, 2.94, 6.016], [5.861, 1.123, 2.258], [2.235, 4.349, 10.542], [2.303, 7.412, 6.977], [8.058, 5.592, 1.242], [8.115, 1.165, 4.558], [10.513, 5.905, 9.87], [8.019, 8.42, 1.992], [10.04, 3.583, 10.554], [6.657, 10.255, 10.22], [10.255, 0.741, 8.041], [4.662, 8.232, 5.673], [5.96, 0.26, 5.143], [7.54, 1.518, 7.541], [10.04, 3.533, 7.632], [3.799, 10.374, 0.619], [10.114, 0.036, 3.187], [6.633, 4.097, 8.386], [6.196, 4.003, 3.081], [3.631, 0.347, 6.583], [8.716, 5.91, 6.448], [4.633, 8.803, 8.571], [1.599, 1.816, 1.533], [1.537, 4.28, 3.42], [6.172, 6.454, 7.558], [0.974, 9.935, 5.8], [5.336, 6.815, 1.873], [10.081, 8.268, 7.715], [2.66, 7.302, 3.617], [5.1, 9.038, 2.962], [2.812, 7.431, 10.256], [5.55, 6.41, 9.921], [9.562, 8.807, 10.052], [1.199, 4.642, 6.38], [2.088, 2.199, 8.412]]}}, "structure_relaxed_by_dft": {"cubic_cell_side_angstrom": 10.547, "positions_angstrom": {"Al": [[3.54, 4.691, 7.918], [9.224, 2.972, 2.421], [8.999, 5.543, 3.475]], "N": [[9.08, 2.151, 7.83], [5.974, 7.668, 8.718], [5.653, 5.632, 3.148], [2.116, 5.74, 7.227], [10.025, 4.797, 6.428], [4.986, 9.824, 9.95], [9.722, 9.736, 8.638], [4.634, 10.462, 2.168], [5.306, 2.747, 2.288], [5.618, 6.77, 5.987], [4.103, 7.688, 2.858], [6.378, 2.776, 7.344], [7.478, 0.597, 6.04], [4.75, 1.327, 5.635], [3.133, 1.449, 0.79], [6.725, 0.91, 3.708], [3.156, 7.836, 8.559], [7.852, 4.227, 2.49], [7.532, 5.392, 7.625], [9.503, 5.153, 0.528], [1.647, 6.046, 10.363], [7.991, 5.883, 4.917], [4.283, 6.864, 0.364], [6.761, 0.911, 0.862], [5.46, 9.286, 4.594], [7.358, 0.743, 9.072], [0.985, 3.254, 0.683], [3.07, 7.603, 5.343], [2.31, 2.852, 2.788], [2.715, 3.612, 9.12], [9.434, 1.574, 3.654], [9.069, 2.345, 0.622], [6.564, 5.991, 0.608], [0.094, 0.556, 6.48], [2.578, 9.097, 0.472], [6.35, 8.295, 2.088], [6.103, 3.859, 4.808], [8.658, 6.877, 2.241], [9.939, 7.345, 9.183], [3.139, 1.056, 7.95], [0.932, 8.418, 6.764], [4.622, 9.418, 6.97], [10.296, 4.349, 9.026], [0.812, 0.332, 2.007], [5.26, 5.222, 8.594]], "O": [[8.809, 9.666, 2.673], [10.394, 4.31, 3.185], [2.526, 10.333, 5.493], [8.981, 7.498, 6.742], [1.752, 4.127, 4.983], [1.53, 8.252, 2.851], [2.118, 5.793, 3.178], [1.097, 3.111, 7.158], [4.036, 3.828, 6.523], [7.998, 9.027, 0.193], [3.553, 4.282, 0.97], [0.153, 9.699, 4.369], [0.739, 1.493, 9.09], [10.48, 8.745, 0.794], [7.071, 3.42, 9.802]], "Si": [[3.713, 2.858, 1.748], [1.293, 9.227, 1.566], [7.63, 1.962, 10.362], [6.284, 5.665, 4.781], [5.252, 2.939, 6.009], [5.861, 1.115, 2.262], [2.229, 4.353, 10.542], [2.302, 7.41, 6.971], [8.05, 5.581, 1.242], [8.124, 1.139, 4.568], [10.499, 5.898, 9.851], [8.014, 8.402, 2.003], [10.023, 3.575, 10.526], [6.648, 10.229, 10.212], [10.238, 0.744, 8.027], [4.659, 8.23, 5.666], [5.947, 0.268, 5.134], [7.52, 1.508, 7.536], [10.035, 3.522, 7.611], [3.796, 10.366, 0.615], [10.108, 0.041, 3.176], [6.619, 4.086, 8.38], [6.19, 3.994, 3.075], [3.628, 0.356, 6.579], [8.702, 5.9, 6.437], [4.631, 8.798, 8.561], [1.599, 1.816, 1.523], [1.544, 4.273, 3.416], [6.166, 6.447, 7.551], [0.964, 9.929, 5.789], [5.332, 6.806, 1.868], [10.061, 8.268, 7.695], [2.663, 7.3, 3.615], [5.099, 9.03, 2.955], [2.806, 7.427, 10.247], [5.545, 6.409, 9.913], [9.546, 8.793, 10.035], [1.21, 4.634, 6.366], [2.097, 2.198, 8.412]]}}, "run_times": ["melt and quench on the learned potential PET-MAD-S 1.6 (with VASP's single points, to correct its pressure), 6 runs (100 to 102 atoms): 3,693 to 6,710 s each on 4 vCPUs (AMD EPYC, Intel Xeon).", "r²SCAN+rVV10 relaxation in VASP, 6 runs (100 to 102 atoms): 167 to 1,469 s each on 16 vCPUs (AMD EPYC, Intel Xeon).", "r²SCAN response to a field in VASP, 4 runs (100 to 102 atoms): 747 to 1,206 s each on 16 vCPUs (AMD EPYC, Intel Xeon).", "r²SCAN+rVV10 force constants in VASP, 4 runs (100 to 102 atoms): 469 to 713 s each on 16 vCPUs (AMD EPYC).", "r²SCAN+rVV10 elastic constants in VASP, 6 runs (100 to 102 atoms): 567 to 947 s each on 16 vCPUs (AMD EPYC, Intel Xeon).", "HSE06 levels in VASP, 4 runs (100 to 102 atoms): 85 to 125 s each on 16 vCPUs (AMD EPYC, Intel Xeon).", "r²SCAN optical spectrum in VASP, 4 runs (100 to 102 atoms): 426 to 528 s each on 16 vCPUs (AMD EPYC, Intel Xeon)."]}